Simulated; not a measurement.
{"formula": "Mn2Pd3Sb", "space_group": "P-3m1", "property": "magnetic ground state among collinear orders", "method": {"name": "r²SCAN", "program": "dft", "known_error": "On metals of V to Ni other than oxides and halides in our tests, it told rightly whether a magnet has a net moment or is an antiferromagnet in 82 of 96, made strong magnets' net moments 14% too large on average, and gave moments to 13 of 22 that have no magnetic order. Its competing phases and elements may have used any of our builds. Put on one zero, their energies agreed within 0.13 meV per atom in nine of ten, but about one magnetic run in fifty ended in another state."}, "notes": ["The moments are spins alone, and a site's is that within a sphere whose radius is about 0.4 of its atom's shortest bond.", "A label such as Mn1 counts that element's sites, in the structure's order.", "The values with spin–orbit coupling rest on a further run, with no atom moved and the spins started along c. All the others leave it out.", "The polarisation is averaged over about 0.1 eV.", "Moments that are too large can reverse the polarisation's sign, as they do in iron.", "In our tests r²SCAN made most magnetic metals' net moments too large, a few by over half. A weak moment can be several times too large, and even a large one may not be real.", "r²SCAN's large moments on Mn made several metals' volumes over 5% too large in our tests."], "caution": "Some of these results are doubtful; see the notes after them.", "structure": {"cell": {"a": 4.487, "c": 11.093}, "sites": [["Mn", "1a", 0, 0, 0], ["Mn", "1b", 0, 0, 0.5], ["Mn", "2d", "1/3", "2/3", 0.1576], ["Pd", "2c", 0, 0, 0.2446], ["Pd", "2d", "1/3", "2/3", 0.4184], ["Pd", "2d", "1/3", "2/3", 0.9196], ["Sb", "2d", "1/3", "2/3", 0.6713]], "relaxed_in": "r²SCAN", "starting_structure": "a calculated one from the Alexandria database"}, "values": {"magnetic_order": "ferrimagnetic", "kind_of_order_is_decided_in_this_method": true, "net_moment_μB_per_formula_unit": 4.44, "magnetisation_T": 0.53, "site_moments_μB": {"Mn1": -4.25, "Mn2": 4.21, "Mn3": 4.18, "Pd1": 0.04, "Pd2": 0.07, "Pd3": 0.05}, "spin_polarisation_at_fermi_level_percent": 16, "with_spin_orbit": {"sizes_of_spin_moments_μB": {"Mn": 4.2}, "net_spin_moment_μB_per_formula_unit": 4.35}, "without_it_on_the_same_k_points": {"sizes_of_spin_moments_μB": {"Mn": 4.2}, "net_spin_moment_μB_per_formula_unit": 4.35}, "list_of_orders": [{"order": "the ground state's order (spins opposed in all of the Mn1–Mn3 pairs at 3.14 Å, none of the Mn2–Mn3 pairs at 4.59 Å and all of the Mn1–Mn2 pairs at 5.57 Å)", "energy_meV_per_magnetic_atom": -24}, {"order": "spins opposed in half of the Mn1–Mn3 pairs at 3.14 Å, half of the Mn2–Mn3 pairs at 4.59 Å and all of the Mn1–Mn2 pairs at 5.57 Å", "energy_meV_per_magnetic_atom": -2.6}, {"order": "parallel spins", "energy_meV_per_magnetic_atom": 0}]}, "ground_state": {"method": "r²SCAN", "program": "dft", "energy_above_hull_meV_per_atom": 48}, "notes_on_the_results": {"notes": ["By their coarse meshes of k-points, the list's energies can be several meV off.", "Spins are opposed in all of the Mn1–Mn3 pairs at 3.12 Å and in none of the Mn3–Mn3 pairs at 4.35 Å.", "This is the lowest state found from ten collinear starts. The list's distances and energies, per Mn, are from rougher runs with fewer k-points, on the structure relaxed from parallel spins. With the two compared states relaxed and with the full k-points, this state lies 24 meV per Mn below parallel spins. The list leaves out further states, from +7.5 up."]}}